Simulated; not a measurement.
{"formula": "Ag2SeCl", "space_group": "P2_1/c", "property": "electric field gradients and quadrupole couplings", "method": {"name": "r²SCAN", "program": "dft", "known_error": "In our tests on 74 crystals, 83 quadrupole couplings of various elements lay typically 10% from the measured ones, and within 25% four times in five, though small ones can be far off."}, "notes": ["The gradients are for atoms at rest. Vzz is the tensor's principal value of largest size. A coupling is the size of eQVzz/h, for the isotope's tabulated quadrupole moment Q (Stone, IAEA, INDC(NDS)-0833, 2021). A site's number counts its element's sites in the structure's order.", "The remaining notes are on the crystal's structure and ground state.", "r²SCAN puts Cu's and Ag's filled d levels too high, so such a compound's gap is typically 0.6 to 1.1 eV too narrow, and can close."], "structure": {"cell": {"a": 7.358, "b": 6.768, "c": 7.243, "beta": 97.22}, "sites": [["Ag", "4e", 0.1405, 0.2014, 0.0702], ["Ag", "4e", 0.3467, 0.5851, 0.0985], ["Se", "4e", 0.4139, 0.1219, 0.9013], ["Cl", "4e", 0.1191, 0.6339, 0.7977]], "relaxed_in": "r²SCAN", "starting_structure": "a calculated one from the Alexandria database"}, "values": {"sites": {"Ag1": {"Vzz_1e21_V_per_m2": -13.2, "asymmetry": 0.42}, "Ag2": {"Vzz_1e21_V_per_m2": 9.2, "asymmetry": 0.56}, "Se": {"Vzz_1e21_V_per_m2": 47.3, "asymmetry": 0.19}, "Cl": {"Vzz_1e21_V_per_m2": -7.53, "asymmetry": 0.27, "Vzz_axis": "at 85° to its shortest bond (to Ag)", "isotope": "35Cl", "quadrupole_coupling_size_MHz": 14.9, "highest_NQR_line_MHz": 7.53}}}, "ground_state": {"method": "r²SCAN", "program": "dft", "energy_above_hull_meV_per_atom": 14, "magnetic_order": "none"}, "notes_on_the_results": {"notes": ["By Löwdin's projections, Cl's p orbital along the axis of Vzz holds 1.93 electrons, and the two across it 1.84 each on average. These counts move charge from anions to cations, so they compare only between sites with like neighbours, and to about 0.03 electron. In our tests an imbalance of under 0.2 electron followed the gradient poorly."]}, "run_times": {"this_property": ["r²SCAN single point with electric field gradients (16 atoms, 120 k-points): 10 s on 16 vCPUs (Intel Xeon).", "r²SCAN single point (16 atoms, 120 k-points): 27 s on 16 vCPUs (Intel Xeon).", "Together these used 9.9 vCPU-minutes."]}}